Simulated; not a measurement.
{"formula": "CsHg2F5", "space_group": "Immm", "property": "effective masses", "method": {"name": "r²SCAN without spin–orbit coupling or phonons, as the bare bands' conductivity masses, averaged over each edge's carriers at 300 K", "program": "The DFT code and BoltzTraP2 26.3.1", "known_error": "We have no test on bands as narrow as its holes', whose masses depend strongly on the functional, and whose real carriers often hop as small polarons, while in our tests the electrons' masses of 12 semiconductors were 8% off HSE06's."}, "notes": ["A carrier's mass is the harmonic mean over directions.", "The distance to the next band is the least at one k-point, among the states within 0.1 eV of the edge.", "Spin–orbit coupling on its heavy atoms can change the masses markedly.", "Coordinates of k are in the reciprocal axes of the conventional cell.", "The remaining notes are on the crystal's structure and ground state.", "The gap of a halide in r²SCAN is typically 25 to 35% too narrow, by our tests.", "With spin–orbit coupling a gap in r²SCAN is usually too narrow, so it needn't be nearer the real one than the gap without."], "structure": {"cell": {"a": 3.733, "b": 5.961, "c": 12.148}, "sites": [["Cs", "2a", 0, 0, 0], ["Hg", "4j", 0.5, 0, 0.3139], ["F", "2d", 0.5, 0, 0.5], ["F", "8l", 0, 0.2528, 0.3363]], "relaxed_in": "r²SCAN", "starting_structure": "a calculated one from the Alexandria database"}, "values": {"electron_mass_mₑ": 0.44, "electron_masses_by_direction_mₑ": {"along c": 0.43, "along b": 0.43, "along a": 0.46}, "electron_density_of_states_mass_mₑ": 0.43, "effective_density_of_conduction_states_at_300_K_per_cm3": 7.1e+18, "conduction_bottom_at": "Γ", "distance_to_the_next_conduction_band_eV": 3.36, "hole_mass_mₑ": 4.0, "hole_masses_by_direction_mₑ": {"along c": 1.9, "along b": 8.2, "along a": 9.5}, "hole_density_of_states_mass_mₑ": 5.8, "effective_density_of_valence_states_at_300_K_per_cm3": 3.5e+20, "valence_top_at": "zone-boundary point k = (0, 0, 1)", "distance_to_the_next_valence_band_eV": 0.29}, "ground_state": {"method": "r²SCAN", "program": "dft", "energy_above_hull_meV_per_atom": 26, "magnetic_order": "none"}, "run_times": {"this_property": ["r²SCAN single point with band energies, 2 runs (8 atoms, 64 k-points): 6 s (bands at 4 k-points) and 11 s (bands at 77 k-points) on 4 vCPUs (Intel Xeon).", "r²SCAN single point with band energies, 4 runs (8 atoms, 64 k-points): from 6 s (bands at 251 k-points) to 16 s (bands at 320 k-points) on 16 vCPUs, summing to 39 s.", "BoltzTraP2, band interpolation and Boltzmann transport (8 atoms, 3 bands, 589 irreducible k-points): 32 s on 4 vCPUs (AMD EPYC).", "Together these used 14 vCPU-minutes."]}}